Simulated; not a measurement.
{"formula": "BiSc2IrO8", "space_group": "Cmmm", "property": "band gap", "method": {"name": "HSE06, without phonons or spin–orbit coupling", "program": "The DFT code (and the DFT code for the ground state's spin–orbit coupling)", "known_error": "In our one test on a magnet of a 4d or 5d metal HSE06's gap was about 2 eV wider than the measured one, and in 44 magnetic insulators of 3d metals it missed by 0.7 eV on average."}, "notes": ["Whether the gap is direct is judged in the zone of the magnetic cell, which is twice as large as the crystal's primitive cell and folds its bands.", "Spin–orbit coupling, which is left out, may narrow this gap.", "In our tests on 266 insulators with bismuth, it took 0.45 eV off the gap in the median, and up to 1.7.", "An atomic sphere holds only a third to three quarters of a 4d or 5d ion's spin.", "The remaining notes are on the crystal's structure and ground state.", "The magnetic orders were compared without spin–orbit coupling, which is strong on Ir, and can change which is lowest.", "r²SCAN can choose the wrong magnetic order, or give one to a crystal that really has none."], "structure": {"cell": {"a": 6.674, "b": 6.835, "c": 6.43}, "sites": [["Bi", "2a", 0, 0, 0], ["Sc", "4l", 0, 0.5, 0.2544], ["Ir", "2d", 0, 0, 0.5], ["O", "4g", 0.3119, 0, 0], ["O", "4h", 0.2873, 0, 0.5], ["O", "8n", 0, 0.1889, 0.2697]], "relaxed_in": "r²SCAN", "starting_structure": "a calculated one from the Alexandria database"}, "values": {"band_gap_eV": 2.11, "gap_type": "indirect", "least_direct_gap_eV": 2.14, "band_gap_with_spin_orbit_eV": null, "sizes_of_the_largest_moments_within_atomic_spheres_μB": {"Ir": 0.88, "O": 0.19}}, "ground_state": {"method": "r²SCAN", "program": "The DFT code, and the DFT code for spin–orbit coupling, in r²SCAN's locally collinear form", "energy_above_hull_meV_per_atom": 0, "band_gap_eV": 0.85, "band_gap_with_spin_orbit_eV": 0.85, "magnetic_order": "antiferromagnetic"}, "notes_on_the_results": {"notes": ["HSE06 with spin–orbit coupling isn't set up here for magnets. The change that the coupling makes in r²SCAN would leave a gap of 2.10 eV, but what it does to this partly filled shell there needn't hold in HSE06.", "The remaining notes are on the crystal's structure and ground state.", "The two runs' gaps are 0.85 eV with the coupling and 0.86 eV without it. The gap with the coupling is given as it stands, so its difference from the ground state's own gap includes the change of PAW data.", "With spin–orbit coupling, Ir's spin density can point many ways within each atom, and r²SCAN has no unique form for that. The run with it takes the locally collinear form, which follows the spin's direction at each point. The gap and Ir's spin can depend strongly on that choice, and on the code. The projected form, which is the DFT code's default and takes only the spin along one axis, tends to give narrower gaps, and the multicollinear form wider ones. None is known to be the most accurate."]}, "run_times": {"this_property": ["HSE06 single point with band energies (24 atoms, 3×3×3 k-mesh, bands at 8 k-points, spin-polarised): 70 s on 16 vCPUs (AMD EPYC)."]}}